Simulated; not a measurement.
{"formula": "FeSb", "space_group": "P6_3/mmc", "property": "surface energy and work function", "of": {"face": "(1 0 -1 0)", "termination": "Sb, with 2 Fe at 1.21 Å beneath it as cut"}, "method": {"name": "r²SCAN on a slab", "program": "dft", "known_error": "In our r²SCAN tests on four faces of Fe and Ni, work functions were 0.25 to 1.0 eV too low, and Fe's mean surface energy matched measurement; other magnets' are untested."}, "notes": ["The slab was started in the crystal's magnetic order, and no other was tried at the face.", "The surface stress is rough: in our test on one face of a metal, it went from 0.8 to 1.9 N/m with the mesh and the thickness.", "The moments are sizes, for each element's outermost atoms, however deep those lie. Each is within a sphere whose radius is about 0.4 of its atom's shortest bond, so a change in that bond at the face changes the value by that alone.", "The cut breaks 19.4 Fe–Sb (2.69 Å) bonds per nm², for the two new faces together.", "The slab is bare and stoichiometric. A learned potential (PET-OMat) chose its cut and starting positions, from which r²SCAN relaxed it. A reconstruction may have been missed, and no other thickness was tried.", "The values leave out spin–orbit coupling.", "The remaining notes are on the crystal's structure and ground state.", "r²SCAN puts the magnetic metals Cr, Fe and Co too low in energy beside many of their compounds, so one that has been made can seem unstable, most of all where that element is among its competing phases.", "r²SCAN can give a metal moments that are too large, or that the real one lacks, and can choose the wrong order."], "caution": "The crystal's structure or ground state is in some doubt; see the notes after the results.", "structure": {"cell": {"a": 4.087, "c": 5.106}, "sites": [["Fe", "2a", 0, 0, 0], ["Sb", "2c", "1/3", "2/3", 0.25]], "relaxed_in": "r²SCAN", "starting_structure": "a calculated one from the Materials Project", "slab": {"atoms": 32, "thickness_A": 14.3, "surface_cell": {"a": 5.11, "b": 8.09, "gamma": 90.0}}}, "values": {"surface_energy_J_per_m2": 0.93, "work_function_eV": 4.73, "tensile_surface_stress_averaged_over_directions_N_per_m": -0.7, "outer_atoms_move_out_from_slab_middle_A": {"Sb": -0.08}, "moment_within_spheres_of_topmost_atoms_μB": {"Fe": 2.73}, "their_moment_within_spheres_in_the_crystal_μB": {"Fe": 2.51}}, "ground_state": {"method": "r²SCAN", "program": "dft", "energy_above_hull_meV_per_atom": 90, "magnetic_order": "antiferromagnetic"}, "notes_on_the_results": {"notes": ["The remaining notes are on the crystal's structure and ground state.", "A non-collinear magnetic order, of which none was calculated, is likely to be lower.", "In its magnetic order, a distortion strains the crystal by up to 1.0% and shifts atoms by up to 0.04 Å, which is averaged out in the structure that is given."]}, "run_times": {"this_property": ["The learned potential PET-OMat, first guess at the structure, which DFT may not use (16 atoms): 11 s on 4 vCPUs (AMD EPYC).", "The learned potential PET-OMat, screening and relaxations of candidate slabs, 3 runs (at most 96 atoms): from 54 s (1 face) to 2.1 min (9 faces) on 16 vCPUs, summing to 4.2 min.", "r²SCAN relaxation in a fixed cell, 3 runs (spin-polarised, cell with vacuum): from 30 min (32 atoms, 40 k-points, 10 steps) to 78 min (64 atoms, 18 k-points, 5 steps) on 16 vCPUs, summing to 2.7 h.", "r²SCAN relaxation in a fixed cell (48 atoms, 30 k-points, spin-polarised, cell with vacuum, 6 steps): 4.7 h on 32 vCPUs (Intel Xeon).", "r²SCAN single point (64 atoms, 40 k-points, spin-polarised, cell with vacuum): 38 min on 32 vCPUs (AMD EPYC).", "r²SCAN single point, 6 runs (spin-polarised): from 80 s (16 atoms, 728 k-points) to 86 min (48 atoms, 56 k-points, cell with vacuum) on 16 vCPUs (AMD EPYC), summing to 2.4 h.", "r²SCAN relaxation in a fixed cell, with its SCF unconverged (48 atoms, 30 k-points, spin-polarised, cell with vacuum, 1 step): 1.7 h on 16 vCPUs (Intel Xeon).", "Together these used 280 vCPU-hours.", "These runs were for 4 cuts of its faces together."]}}